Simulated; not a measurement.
{"formula": "Tl4Y3UTe8", "space_group": "R-3m", "property": "electric field gradients and quadrupole couplings", "method": {"name": "r²SCAN+rVV10", "program": "dft", "known_error": "In our tests on 74 crystals, none a known magnet or with a U, 83 quadrupole couplings lay typically 10% from the measured ones, but small ones can be far off, and in four salts with nearly degenerate d orbitals Fe's Mössbauer splittings were mostly 1.6 to 3 times too large."}, "notes": ["The gradients are for atoms at rest. Vzz is the tensor's principal value of largest size. A site's number counts its element's sites in the structure's order.", "Spin–orbit coupling is left out, which can move the gradients at and beside Tl, U and Te. In our tests it moved some heavy elements' by next to nothing, and Bi's in Bi₂Se₃ by over half.", "We haven't compared a gradient at Tl1 and Tl2 with measurement, so the known error doesn't cover it.", "The gradients are those of the magnetic state, whose order, uneven filling of the orbitals or slight distortion can give a site a gradient or an asymmetry that the structure's symmetry forbids. Where it makes a site's atoms differ, the largest is given.", "The remaining notes are on the crystal's structure and ground state.", "A partly filled 5f shell has several states in r²SCAN, and a calculation can end in one that is up to 0.1 eV per atom above the lowest, with another gap and another ranking of the magnetic orders.", "The ground state's moments on uranium are the spins alone, without the orbital moments that spin–orbit coupling brings. The real moments on uranium, and their order, may be quite different, or they may vanish.", "With moments on an open 5f shell, the gap in r²SCAN+rVV10 was typically one to two thirds of HSE06's in our tests, both without spin–orbit coupling, which may narrow them.", "With spin–orbit coupling a gap in r²SCAN+rVV10 is usually too narrow, so it needn't be nearer the real one than the gap without.", "r²SCAN+rVV10 can choose the wrong magnetic order, or give one to a crystal that really has none."], "caution": "Some of these results are doubtful; see the notes after them.", "structure": {"cell": {"a": 8.883, "c": 24.3}, "sites": [["Tl", "3a", 0, 0, 0], ["Tl", "9e", 0.5, 0, 0], ["Y", "9d", 0.5, 0, 0.5], ["U", "3b", 0, 0, 0.5], ["Te", "6c", 0, 0, 0.2383], ["Te", "18h", 0.1636, 0.8364, 0.0939]], "relaxed_in": "r²SCAN+rVV10", "starting_structure": "a calculated one from the Alexandria database"}, "values": {"sites": {"Tl1": {"Vzz_1e21_V_per_m2": -3.5, "asymmetry": 0.0}, "Tl2": {"Vzz_1e21_V_per_m2": -2.56, "asymmetry": 0.43}, "Y": {"Vzz_1e21_V_per_m2": -0.48, "asymmetry": 0.13}, "U": {"Vzz_1e21_V_per_m2": null}, "Te1": {"Vzz_1e21_V_per_m2": 2.81, "asymmetry": 0.0, "Vzz_axis": "along c"}, "Te2": {"Vzz_1e21_V_per_m2": -4.7, "asymmetry": 0.83, "Vzz_axis": "at 76° to its shortest bond (to Y)"}}}, "ground_state": {"method": "r²SCAN+rVV10", "program": "dft", "energy_above_hull_meV_per_atom": 3, "magnetic_order": "antiferromagnetic"}, "notes_on_the_results": {"notes": ["In 10²¹ V/m², Vzz comes out as −3.67 (asymmetry 0.00) at U. That isn't given as a value, since the f shell may be partly filled, and this calculation can't be relied on for which of its orbitals are filled.", "By Löwdin's projections, Te1's p orbital along the axis of Vzz holds 1.51 electrons, and the two across it 1.55 each on average; Te2's p orbital along the axis of Vzz holds 1.52 electrons, and the two across it 1.51 each on average. These counts move charge from anions to cations, so they compare only between sites with like neighbours, and to about 0.03 electron. In our tests an imbalance of under 0.2 electron followed the gradient poorly.", "Where the asymmetry is near 1, Vzz's sign and axis say little.", "The remaining notes are on the crystal's structure and ground state.", "The ground state's band edges weren't searched for again with spin–orbit coupling, so its gap with that may be too wide."]}, "run_times": {"this_property": ["r²SCAN+rVV10 single point with electric field gradients (32 atoms, 49 k-points, spin-polarised): 14 min on 16 vCPUs (Intel Xeon).", "r²SCAN+rVV10 single point (32 atoms, 49 k-points, spin-polarised): 14 min on 16 vCPUs (Intel Xeon).", "Together these used 7.5 vCPU-hours."]}}